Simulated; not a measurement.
{"formula": "Zr2Ga2Al", "space_group": "Fdd2", "property": "electric field gradients and quadrupole couplings", "method": {"name": "r²SCAN", "program": "dft", "known_error": "In our tests on 74 crystals, 83 quadrupole couplings of various elements lay typically 10% from the measured ones, and within 25% four times in five, though small ones can be far off."}, "notes": ["The gradients are for atoms at rest. Vzz is the tensor's principal value of largest size. A coupling is the size of eQVzz/h, for the isotope's tabulated quadrupole moment Q (Stone, IAEA, INDC(NDS)-0833, 2021)."], "caution": "Some of these results are doubtful; see the notes after them.", "structure": {"cell": {"a": 9.443, "b": 14.067, "c": 5.445}, "sites": [["Zr", "16b", 0.0753, 0.1985, 0], ["Ga", "16b", 0.0711, 0.1202, 0.5124], ["Al", "8a", 0, 0, 0.1665]], "relaxed_in": "r²SCAN", "starting_structure": "a calculated one, made by putting other elements into a structure from the Materials Project or the Crystallography Open Database and relaxing it with the learned potential PET-OMat"}, "values": {"sites": {"Zr": {"Vzz_1e21_V_per_m2": -2.62, "asymmetry": 0.87, "isotope": "91Zr", "quadrupole_coupling_size_MHz": 11.2, "highest_NQR_line_MHz": 3.01}, "Ga": {"Vzz_1e21_V_per_m2": 6.94, "asymmetry": 0.58, "isotope": "69Ga", "quadrupole_coupling_size_MHz": 28.7, "highest_NQR_line_MHz": 15.1}, "Al": {"Vzz_1e21_V_per_m2": 0.93, "asymmetry": 0.53, "Vzz_axis": "along c", "isotope": "27Al", "quadrupole_coupling_size_MHz": 3.31, "highest_NQR_line_MHz": 0.945}}}, "ground_state": {"method": "r²SCAN", "program": "dft", "energy_above_hull_meV_per_atom": 0, "magnetic_order": "none"}, "notes_on_the_results": {"notes": ["By Löwdin's projections, Al's p orbital along the axis of Vzz holds 0.75 electrons, and the two across it 0.76 each on average. These counts move charge from anions to cations, so they compare only between sites with like neighbours, and to about 0.03 electron. In our tests an imbalance of under 0.2 electron followed the gradient poorly.", "At Zr and Ga, a coarser mesh of k-points may change the gradient by up to a quarter, or by 0.04 × 10²¹ V/m² where it is small.", "Where the asymmetry is near 1, Vzz's sign and axis say little.", "The remaining notes are on the crystal's structure and ground state.", "Learned potentials relaxed some other structures of this formula and put them higher, and DFT didn't calculate them, so one may still be lower."]}, "run_times": {"this_property": ["r²SCAN single point with electric field gradients, 2 runs (10 atoms): 19 s (1,152 k-points) and 37 s (2,592 k-points) on 16 vCPUs (AMD EPYC).", "r²SCAN single point (10 atoms, 480 k-points): 38 s on 4 vCPUs (AMD EPYC).", "Together these used 17 vCPU-minutes."]}}